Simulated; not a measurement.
{"formula": "MoNi6Cu", "space_group": "P4/mmm", "property": "magnetic ground state among collinear orders", "method": {"name": "r²SCAN", "program": "dft", "known_error": "On metals of V to Ni other than oxides and halides in our tests, it told rightly whether a magnet has a net moment or is an antiferromagnet in 82 of 96, made strong magnets' net moments 14% too large on average, and gave moments to 13 of 22 that have no magnetic order. Its competing phases and elements may have used any of our builds. Put on one zero, their energies agreed within 0.13 meV per atom in nine of ten, but about one magnetic run in fifty ended in another state."}, "notes": ["The moments are spins alone, and a site's is that within a sphere whose radius is about 0.4 of its atom's shortest bond.", "A label such as Ni2 counts that element's sites, in the structure's order.", "Moments that are too large can reverse the polarisation's sign, as they do in iron.", "In our tests r²SCAN made most magnetic metals' net moments too large, a few by over half. A weak moment can be several times too large, and even a large one may not be real."], "caution": "Some of these results are doubtful; see the notes after them.", "structure": {"cell": {"a": 3.569, "c": 6.973}, "sites": [["Mo", "1a", 0, 0, 0], ["Ni", "1c", 0.5, 0.5, 0], ["Ni", "1d", 0.5, 0.5, 0.5], ["Ni", "4i", 0, 0.5, 0.2516], ["Cu", "1b", 0, 0, 0.5]], "relaxed_in": "r²SCAN", "starting_structure": "a calculated one from the Alexandria database"}, "values": {"magnetic_order": "ferromagnetic", "kind_of_order_is_decided_in_this_method": false, "net_moment_μB_per_formula_unit": 0.46, "magnetisation_T": 0.06, "site_moments_μB": {"Mo": -0.05, "Ni2": 0.33, "Ni3": 0.05}, "spin_polarisation_at_fermi_level_percent": -59, "list_of_orders": [{"order": "parallel spins", "energy_meV_per_magnetic_atom": 0}, {"order": "spins opposed in half of the Ni2–Ni2 pairs at 3.57 Å and none at 6.97 Å", "energy_meV_per_magnetic_atom": 4.3}, {"order": "spins opposed in none of the Ni2–Ni2 pairs at 3.57 Å and all at 6.97 Å", "energy_meV_per_magnetic_atom": 4.6}, {"order": "no moments", "energy_meV_per_magnetic_atom": 7.7}]}, "ground_state": {"method": "r²SCAN", "program": "dft", "energy_above_hull_meV_per_atom": 20}, "notes_on_the_results": {"notes": ["By their coarse meshes of k-points, the list's energies can be several meV off.", "The polarisation is averaged over about 0.1 eV, and is negative since it favours the minority spin.", "The magnetic order is undecided, since the lowest states are too close to rank with confidence. One of them has opposed spins and no net moment, and the values are for another. DFT often gives a metal weak moments that the real one lacks, so this one's may not be real.", "This is the lowest state found from eight collinear starts. The list's distances and energies, per magnetic atom, are from rougher runs with fewer k-points, on the structure relaxed from parallel spins. With the full k-points, and relaxed only where that promised a gain, the best other state lies 3.8 meV per magnetic atom higher. The atoms that count as magnetic here are 1/6 of the Ni."]}}